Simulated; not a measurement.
{"formula": "BaSr2Zn2Ga2", "space_group": "R-3m", "property": "one free layer's structure and bands, and the energy to peel it off the crystal", "method": {"name": "r²SCAN+rVV10", "program": "dft", "known_error": "In our tests its exfoliation energies lay within the wide scatter of measurements for three crystals and 35% under the one measurement for a fourth, and of gapless layers only graphene has been compared, whose work function it put 0.3 eV too low."}, "notes": ["Energies are for each Å² that the layer has in the crystal.", "The layer's values leave out spin–orbit coupling.", "The layer was relaxed with about 14 Å of vacuum between its images, keeping its symmetry, and wasn't tested for distortions or unstable vibrations. Its cell is converged to about 0.3% by its stress, with any steps made between relaxations in fixed cells.", "The space group and the ground state are the bulk crystal's, as are the sizes of the errors in the later notes, though their warnings about the method hold for the layer too."], "caution": "Some of these results are doubtful; see the notes after them.", "values": {"exfoliation_energy_meV_per_Å2": 36.7, "exfoliation_energy_meV_per_atom": 90, "layer_band_gap_eV": 0.0, "layer_states_at_fermi_level_per_eV_per_atom": 0.51, "layer_work_function_eV": 2.49, "layer_magnetic_order": null, "layer_thickness_between_outermost_nuclei_Å": 8.67, "layer_strain_when_freed_percent": 1.6, "layer_spacing_in_the_crystal_Å": 12.85, "shortest_contact_between_layers_Å": 4.58}, "structure": {"free_layer": {"layer_group_in_its_standard_setting": "p-3m1", "cell": {"a": 4.521, "b": 4.521, "gamma": 120.0}, "columns": ["element", "x", "y", "height_Å"], "atoms": [["Ba", 0.0, 0.0, 0.0], ["Sr", 0.0, 0.0, -4.335], ["Sr", 0.0, 0.0, 4.335], ["Zn", 0.6667, 0.3333, -2.423], ["Zn", 0.3333, 0.6667, 2.423], ["Ga", 0.3333, 0.6667, -2.464], ["Ga", 0.6667, 0.3333, 2.464]], "relaxed_in": "r²SCAN+rVV10"}, "bulk_crystal": {"cell": {"a": 4.45, "c": 38.546}, "sites": [["Ba", "3a", 0, 0, 0], ["Sr", "6c", 0, 0, 0.1175], ["Zn", "6c", 0, 0, 0.3975], ["Ga", "6c", 0, 0, 0.2688]], "relaxed_in": "r²SCAN+rVV10", "starting_structure": "a calculated one from the Alexandria database"}}, "ground_state": {"method": "r²SCAN+rVV10", "program": "dft", "energy_above_hull_meV_per_atom": 31, "magnetic_order": "ferromagnetic", "kind_of_order_is_decided_in_this_method": false}, "notes_on_the_results": {"notes": ["Those differ slightly, which adds to the error of any difference between the runs, and can by itself fail a check.", "The crystal's moments died in the free layer, and its values are without them. But its runs passed through a lower state on the way, so it may well be magnetic, and no order is given.", "The shortest contact between the crystal's layers is Sr–Sr, which may be partly a chemical bond, unlike those in the van der Waals crystals of our tests.", "The remaining notes are on the crystal's structure and ground state.", "The magnetic order is undecided, since no order with opposed spins was tried. DFT often gives a metal weak moments that the real one lacks, so this one's may not be real."]}, "run_times": {"this_property": ["r²SCAN+rVV10 single point, 5 runs (7 atoms, 1,014 k-points, spin-polarised): 49 to 99 s each on 16 vCPUs (AMD EPYC), summing to 6.2 min.", "r²SCAN+rVV10 single point, 4 runs (7 atoms, 169 k-points, spin-polarised, cell with vacuum): 47 s to 2.4 min each on 16 vCPUs (AMD EPYC), summing to 5.2 min.", "r²SCAN+rVV10 single point (7 atoms, 144 k-points, cell with vacuum): 25 s on 4 vCPUs (AMD EPYC).", "r²SCAN+rVV10 relaxation in a fixed cell, 3 runs (7 atoms, 169 k-points, spin-polarised, cell with vacuum): from 1.7 min (4 steps) to 2.0 min (3 steps) on 16 vCPUs (AMD EPYC), summing to 5.5 min.", "r²SCAN+rVV10 single point with band energies (7 atoms, 144 k-points, bands at 77 k-points, cell with vacuum): 15 s on 16 vCPUs (AMD EPYC).", "Together these used 4.6 vCPU-hours."]}}